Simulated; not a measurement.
{"formula": "GdZn3As3", "space_group": "P6_3/mmc", "property": "band gap", "method": {"name": "HSE06, without phonons or spin–orbit coupling", "program": "dft", "known_error": "In our tests on 27 semiconductors to which it gave under 1 eV, HSE06 missed the measured gap by 0.2 eV on average."}, "notes": ["Whether the gap is direct is judged in the zone of the magnetic cell, which is twice as large as the crystal's primitive cell and folds its bands.", "HSE06 with spin–orbit coupling isn't set up here for magnets.", "The remaining notes are on the crystal's structure and ground state.", "r²SCAN can choose the wrong magnetic order, or give one to a crystal that really has none."], "values": {"band_gap_eV": 0.64, "gap_type": "direct", "least_direct_gap_eV": 0.64, "band_gap_with_spin_orbit_eV": null}, "structure": {"cell": {"a": 4.124, "c": 20.44}, "sites": [["Gd", "2a", 0, 0, 0], ["Zn", "2c", "1/3", "2/3", 0.25], ["Zn", "4f", "1/3", "2/3", 0.6285], ["As", "2d", "1/3", "2/3", 0.75], ["As", "4f", "1/3", "2/3", 0.0848]], "relaxed_in": "r²SCAN", "starting_structure": "a calculated one, made by putting other elements into a structure from the Materials Project or the Crystallography Open Database and relaxing it with the learned potential PET-OMat"}, "ground_state": {"method": "r²SCAN", "program": "dft", "energy_above_hull_meV_per_atom": 0, "band_gap_eV": 0.41, "magnetic_order": "antiferromagnetic"}, "run_times": {"this_property": ["HSE06 single point with band energies (28 atoms, 15 k-points, bands at 6 k-points, spin-polarised): 2.0 min on 32 vCPUs (AMD EPYC).", "PBEsol+U single point, 2 runs (28 atoms, 6 k-points, spin-polarised): 10 to 27 s each on 4 vCPUs.", "PBEsol+U search for the lowest filling of the orbitals (28 atoms, 6 k-points, spin-polarised, light settings): 3.6 min on 4 vCPUs (Intel Xeon Platinum 8488C).", "HSE06 single point with band energies (28 atoms, 15 k-points, bands at 6 k-points, spin-polarised): 9.1 min on 32 vCPUs (AMD EPYC).", "Together these used 6.2 vCPU-hours."]}}